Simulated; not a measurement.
{"formula": "SrNiP", "space_group": "P6_3/mmc", "property": "electric field gradients and quadrupole couplings", "method": {"name": "r²SCAN", "program": "dft", "known_error": "In our tests on 74 crystals, 83 quadrupole couplings of various elements lay typically 10% from the measured ones, and within 25% four times in five, though small ones can be far off."}, "caution": "Some of these results are doubtful; see the notes after them.", "structure": {"cell": {"a": 3.899, "c": 9.037}, "sites": [["Sr", "2a", 0, 0, 0], ["Ni", "2c", "1/3", "2/3", 0.25], ["P", "2d", "1/3", "2/3", 0.75]], "relaxed_in": "r²SCAN", "starting_structure": "a calculated one from the Alexandria database"}, "values": {"sites": null}, "ground_state": {"method": "r²SCAN", "program": "dft", "energy_above_hull_meV_per_atom": 53, "magnetic_order": "none"}, "notes_on_the_results": {"notes": ["The gradients are for atoms at rest. Vzz is the tensor's principal value of largest size, in 10²¹ V/m², and η its asymmetry. C_Q is the size of eQVzz/h, for ⁶¹Ni, which has spin 3/2 and Q = +162 mb (Stone, IAEA, INDC(NDS)-0833, 2021). None is given as a value, since a gradient at Ni didn't settle.", "The gradient at Ni didn't settle, since its Vzz of about +0.50 changes by 0.41 on a coarser mesh of k-points.", "Vzz at other sites: Sr −5.38, P −0.78.", "At another element's site that isn't called unsure, a coarser mesh of k-points may change the gradient by up to a quarter, or by 0.04 × 10²¹ V/m² where it is small.", "The remaining notes are on the crystal's structure and ground state.", "The crystal lies 53 meV per atom above another structure of this formula, one built by analogy with a form of BaPdP, in space group Cmce."]}, "run_times": {"this_property": ["r²SCAN single point with electric field gradients, 2 runs (6 atoms): 18 s (1,792 k-points) and 43 s (3,969 k-points) on 4 vCPUs (Intel Xeon)."]}}